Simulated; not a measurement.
{"formula": "Ca3Rh2H", "space_group": "C2/c", "property": "Bader charges", "method": {"name": "r²SCAN, with Bader's analysis of the density", "program": "our DFT code", "known_error": "In our tests on over 100 crystals, our DFT code's and VASP's mean charges of an element differed by 0.01 e in the median, and by about 0.3 e at most, in perchlorates, where our DFT code's match a calculation with all the electrons."}, "notes": ["A Bader charge is not an oxidation state: in a salt it's usually smaller, and in an alloy it also counts how the atoms share the space.", "Our own script averages the atoms' charges, and gives any maximum of the density on a bond between two like atoms of a non-metal or metalloid to those atoms.", "Electrons between the atoms, as in an electride, count as an atom's unless the density has a maximum there."], "values": {"mean_charges_e": {"Ca": 1.26, "Rh": -1.67, "H": -0.45}, "mean_basin_volumes_Å3": {"Ca": 15.1, "Rh": 33.8, "H": 6.5}}, "structure": {"cell": {"a": 8.955, "b": 7.855, "c": 6.99, "beta": 103.92}, "sites": [["Ca", "4e", 0, 0.1009, 0.25], ["Ca", "8f", 0.1671, 0.4334, 0.9659], ["Rh", "8f", 0.1496, 0.2334, 0.6202], ["H", "4e", 0, 0.7842, 0.25]], "relaxed_in": "r²SCAN", "starting_structure": "a calculated one from the Alexandria database"}, "ground_state": {"method": "r²SCAN", "program": "our DFT code", "energy_above_hull_meV_per_atom": 1, "magnetic_order": "none"}, "run_times": {"this_property": ["Our DFT code, r²SCAN single point with Bader charges (12 atoms, 405 k-points): 13 s on 16 vCPUs (Intel Xeon)."]}}